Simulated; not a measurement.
{"formula": "Lu2Au2Sn", "space_group": "P4_2/mnm", "property": "orbital make-up of the electronic states", "method": {"name": "r²SCAN, with Löwdin's projections of the states", "program": "our DFT code", "known_error": "In our tests on 61 crystals, our DFT code and VASP agreed within 0.05 eV on a centre and 1 point on a share nine times in ten, but another choice of orbitals often changes a share by 10 to 60% of itself, and typically moves a centre by 0.1 eV, or by 0.3 for an early metal's d and 0.7 for a metal's p."}, "notes": ["Our DFT code projects the states on free atoms' orbitals, made orthogonal by Löwdin's method, and our own script averages over energy, so counts and shares are approximate.", "A shell's centre is the mean energy of the middle 80% of its filled states, over all its element's atoms, and its marks are the means around their 10% and 90% points. Its count includes its share of the bonds, so a formally empty shell has one too.", "Energies are from the Fermi level, and states are counted down to −12 eV, or −17 for Lu 5d, Sn 5s and Sn 5p. A shell may have gaps between its marks, so its centre is a mean and needn't be a level. Weight in a distant band can pull a mark far out, and the centre too.", "Densities of states are of both spins, and are converged to about 5%, except beside narrow peaks and in dips. Those at the Fermi level are averaged over about 0.1 eV, so beside a steep edge they take in its tail.", "The rest of the states lies in shells that aren't named, such as most elements' outer s, or in no orbital, as between the atoms. Most metals' empty p shells aren't projected on, so their neighbours' counts and shares take in part of that weight.", "The d shell of Lu is wide enough to take in part of the neighbours' states, so its weight in the filled states and at the Fermi level can be too high.", "r²SCAN puts Lu's filled 4f levels too high, so their centre is too shallow.", "These states are calculated without spin–orbit coupling, which would split Au 5d, Lu 4f and Sn 5p."], "caution": "The crystal's structure or ground state is in some doubt; see the notes after the results.", "values": {"filled_shells": {"Lu 5d": {"electrons_per_atom": 2.2, "centre_eV": -3.14, "lower_mark_eV": -7.0, "upper_mark_eV": -0.4}, "Lu 4f": {"electrons_per_atom": 14.0, "centre_eV": -5.44, "lower_mark_eV": -5.6, "upper_mark_eV": -5.3}, "Au 5d": {"electrons_per_atom": 9.5, "centre_eV": -5.49, "lower_mark_eV": -6.5, "upper_mark_eV": -4.3}, "Sn 5s": {"electrons_per_atom": 1.4, "centre_eV": -7.61, "lower_mark_eV": -9.4, "upper_mark_eV": -3.1}, "Sn 5p": {"electrons_per_atom": 2.9, "centre_eV": -2.98, "lower_mark_eV": -6.3, "upper_mark_eV": -0.8}}, "states_at_the_fermi_level_per_eV_per_atom": 0.26, "mean_states_per_eV_per_atom_in_ranges_from_the_fermi_level": {"−1.5 to 0 eV": 0.45, "−0.3 to 0 eV": 0.25, "0 to 0.3 eV": 0.37, "0 to 1.5 eV": 0.48}, "shares_at_the_fermi_level_percent": {"Lu 5d": 55, "Sn 5p": 17, "Au 5d": 5, "Sn 5s": 2, "the rest": 21}, "states_at_the_fermi_level_per_eV_per_atom_of_its_element": {"Lu 5d": 0.35, "Lu 4f": 0.001, "Au 5d": 0.034, "Sn 5s": 0.024, "Sn 5p": 0.22}}, "structure": {"cell": {"a": 7.76, "c": 7.316}, "sites": [["Lu", "4f", 0.1538, 0.1538, 0], ["Lu", "4g", 0.3154, 0.6846, 0], ["Au", "8j", 0.3712, 0.3712, 0.2182], ["Sn", "4d", 0, 0.5, 0.25]], "relaxed_in": "r²SCAN", "starting_structure": "a calculated one from the Open Quantum Materials Database"}, "ground_state": {"method": "r²SCAN", "program": "our DFT code", "energy_above_hull_meV_per_atom": 38, "magnetic_order": "none"}, "notes_on_the_results": {"notes": ["Within 1.5 eV of the Fermi level the density of states, per eV and atom and averaged over about 0.1 eV, is highest (0.81) at +1.40 eV. Within 1.5 eV of the Fermi level it is lowest (0.21) at −0.10 eV.", "The remaining notes are on the crystal's structure and ground state.", "Learned potentials relaxed some other structures of this formula and put them higher, and DFT didn't calculate them, so one may still be lower."]}, "run_times": {"this_property": ["Our DFT code, r²SCAN single point with density of states (20 atoms, 5×5×5 k-mesh, 9×9×9 k-mesh for the density of states): 3.1 min on 16 vCPUs (Intel Xeon)."]}}